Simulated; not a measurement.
{"formula": "PdB2O4", "space_group": "I-42d", "property": "point defect", "of": {"defect": "Ge on B's site", "site": ["B", "8d", 0.9992, 0.25, 0.125]}, "method": {"name": "r²SCAN supercell at one k-point, searched from several starting structures in PBEsol, relaxed in VASP, given its energies by single points in our DFT code, corrected for its size, and set against HSE06's band edges", "program": "VASP 6.6.1 for the supercells' structures, with our DFT code for their energies, our DFT code for the band edges and the permittivity, and pydefect 0.10.1 for the correction", "known_error": "Twenty donors' levels were 0.15 eV from measured ones on average, but the seven deeper than 0.1 eV were 0.4 off and the worst 1.4; formation energies were 0.5 eV off for Schottky and Frenkel pairs, nearly all in halides, and a like calculation of neutral oxygen vacancies was 0.8 eV off. All those tests but the oxygen vacancies' had VASP's energies for the supercells, and not our DFT code's. The cells weren't relaxed again in our DFT code, which would usually change the energies only slightly. A capture's relaxation and emission peak are more sensitive to that."}, "notes": ["Charges from +1 to −1 were calculated, in a supercell of 126 atoms whose images lie 11.7 Å apart. There, at one mean-value k-point, away from Γ, VASP relaxed eleven defect structures with PBEsol, and then, with r²SCAN, the best at each charge that the defect held. A relaxation stops, often at its first step in the second functional, once it is predicted to gain under 4 meV more in the first or 8 meV in the second, and that gain is counted. One that runs out of steps may have up to 50 meV left. The size correction (after Kumagai and Oba) uses a static permittivity of 6.3 to 6.5 by axis. Of two sites it is on the one that is lowest at a charge of +1, by 0.49 eV in PBEsol. Its other charges were started only there, and on another site its levels may differ.", "Only the nearest neighbours are listed, so longer bonds may be left out. In such a compound of Pd, HSE06's gap may be too wide as well as too narrow, and the levels' depths err with it. The edges' error also passes into the formation energies of charged states, and of those with a shallow or localised carrier.", "The remaining notes are on the crystal's structure and ground state.", "In our tests on compounds of Rh, Ir, Pd, Pt or Au with oxygen or a halogen, the gap in r²SCAN was typically 30 to 50% narrower than HSE06's, which may itself be too wide."], "caution": "Some of these results are doubtful; see the notes after them.", "structure": {"cell": {"a": 11.685, "c": 5.709}, "sites": [["Pd", "4a", 0, 0, 0], ["Pd", "8d", 0.4196, 0.25, 0.125], ["B", "8d", 0.9992, 0.25, 0.125], ["B", "16e", 0.1483, 0.6846, 0.4465], ["O", "8d", 0.2487, 0.25, 0.125], ["O", "8d", 0.5893, 0.25, 0.125], ["O", "16e", 0.0698, 0.6625, 0.248], ["O", "16e", 0.0736, 0.1872, 0.2913]], "relaxed_in": "r²SCAN", "starting_structure": "a measured one from the Crystallography Open Database"}, "values": {"host_band_gap_eV": 2.92, "stable_charges": [1, 0], "further_charges_may_be_stable": true, "transition_levels": [{"charges": "+1/0", "above_valence_band_eV": 1.95, "below_conduction_band_eV": 0.98, "kind": "electron localised at the defect"}], "formation_energy_with_fermi_level_at_valence_band_top_eV": {"+1": 0.46, "0": 2.41}, "formation_energy_with_fermi_level_in_mid_gap_eV": 1.92, "growth_for_these_energies": {"favours_the_defect": "most", "chemical_potentials_from_elements_at_0_K_eV": {"Ge": -3.11, "B": -4.64}, "in_equilibrium_with": ["elemental Pd", "solid GeO₂ from the Materials Project"]}, "unpaired_electrons": {"+1": 0, "0": 1}, "capture_of_a_carrier": {"charge_before": 0, "captures": "hole", "zero_phonon_line_eV": 1.95, "relaxation_energy_eV": 0.55, "mean_phonon_energy_meV": 91, "huang_rhys_factor": 6.0, "classical_barrier_to_nonradiative_capture_eV": 0.89, "emission_peak_if_radiative_eV": 1.4, "emission_width_at_300_K_eV": 0.54}}, "ground_state": {"method": "r²SCAN", "program": "our DFT code", "energy_above_hull_meV_per_atom": 0, "magnetic_order": "none"}, "notes_on_the_results": {"notes": ["Aligned by the mean electrostatic potential, HSE06's valence-band top lies 1.04 eV below r²SCAN's, and its conduction-band bottom 0.71 eV above r²SCAN's, whose gap is 1.18 eV with the supercell's settings. Unless it is said below, a deep level stays put while those edges move, so its depth changes by that edge's shift.", "The formation energies and levels are from single points in our DFT code with r²SCAN, at the same k-point, on the structures that VASP relaxed: the perfect cell's and the defect's at charges of +1 and 0, and also as the trapped electron distorts it. The elements' energies are our DFT code's too, as the chemical potentials are. The structures, the spins, the orbitals that decide which states count and the relaxation that follows a capture are VASP's. So are r²SCAN's own gap and band edges above, and the energy by which the perfect crystal traps a carrier, which therefore compares only roughly with the energies here.", "At the level (+1/0) the electron is localised on a single Pd (one with 4 O neighbours). Its energy is taken from the orbital that it fills, in the distorted cell with that orbital empty, since r²SCAN would spread it out, and moves with the conduction-band bottom from r²SCAN to HSE06. It isn't known whether the defect can turn negative, since no starting structure put a second electron into the first one's distortion.", "At a charge of +1, it has 4 O at 1.73 to 1.76 Å, where B had 4 O at 1.48 Å. At a charge of 0 the defect has the localised electron. 64% of its orbital is on one Pd, with 14% in all on two O nearby. The Pd's 4 bonds to O, of 2.01 to 2.12 Å, lengthen by 0.09 Å.", "At a charge of 0 the defect can capture a hole from the valence-band top, which frees 1.95 eV. The atoms then move, by 1.4 amu^½ Å in mass-weighted distance, and give 0.55 eV to phonons, so the emission peaks at 1.40 eV. Of that relaxation, 0.14 eV is the correction for the cell's size, mostly for the ions' polarisation beyond it. The motion and its forces are only those within the cell. By the forces that set off that motion, the phonons' mean energy is 91 meV, and so the Huang–Rhys factor is 6.0. That makes the band 0.53 eV wide at half its height in the cold, and 0.54 eV at 300 K. The two states' parabolas cross 0.89 eV up, which is the classical barrier to capture without light. Any error in HSE06's gap passes into these energies. Stiff modes rule the phonons' mean energy, so the Huang–Rhys factor is a lower bound. In our tests in GaN, this method's emission peaks were 0.15 to 0.9 eV too low.", "At a charge of −1 the extra electrons spread widely from each of the search's usual starting structures that settled in PBEsol, whose conduction band lies too low. So four distorted starting structures were relaxed again at a k-point where that band lies 0.32 eV higher. None gave a settled structure with those electrons localised in the gap. A DX centre isn't ruled out.", "By this method an electron also traps itself in the perfect crystal, by 0.31 eV, so no more than the rest of its depth binds it to the defect.", "O₂ is taken as no richer than at 1000 K and 1 bar, and all else is at 0 K. The supercell's shape and volume were held, and the strain around this Ge reaches its images, so the formation energies may be too high or too low."]}, "run_times": {"this_property": ["Our DFT code, r²SCAN single point (42 atoms, 24 k-points): 22 s on 4 vCPUs (Intel Xeon).", "Our DFT code, HSE06 single point with band energies (42 atoms, 45 k-points, bands at 2 k-points): 4.4 min on 16 vCPUs (Intel Xeon).", "Our DFT code, r²SCAN single point with band energies (42 atoms, 45 k-points, bands at 4 k-points): 27 s on 4 vCPUs (Intel Xeon).", "Our DFT code, r²SCAN DFPT Γ-point phonons, permittivity and Born charges with their ground state (42 atoms, 81 k-points, further k-points of its own for the field's response): 5.7 min on 16 vCPUs (AMD EPYC).", "pydefect, finite-size charge corrections, 16 runs: 1 to 4 s each on 4 vCPUs, summing to 39 s.", "Our DFT code, r²SCAN single point, 4 runs (126 atoms, 1 k-point): from 30 s (charged cell) to 1.9 min (spin-polarised) on 4 vCPUs (Intel Xeon), summing to 3.7 min.", "Our DFT code, r²SCAN single point with band energies (42 atoms, 45 k-points, bands at 13 k-points): 31 s on 4 vCPUs (Intel Xeon).", "Its runs, timed or not, include those on the perfect crystal, and any on an element, but not those behind its hull of competing phases."]}}